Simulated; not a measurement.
{"formula": "Cs2FeCl4", "space_group": "I4/mmm", "property": "refractive index and optical absorption", "method": {"name": "r²SCAN+U+rVV10 by independent particles, moved to HSE06's gap, without excitons, local fields, phonons or spin–orbit coupling", "program": "dft", "known_error": "We have no test on magnets, and in our tests on 54 other crystals with direct gaps over 1.2 eV, it missed the refractive index measured below the gap by 3% on average."}, "notes": ["In a magnet one shift for all transitions is crude, and those within an ion's own shell, which colour many such crystals, are missing.", "The onsets share the error of HSE06's gap. In our tests on 44 magnetic insulators of 3d metals, HSE06 missed the measured gap, mostly an edge of absorption, by 0.7 eV on average, and was usually too wide.", "The remaining notes are on the crystal's structure and ground state.", "In our tests on five chlorides and bromides, the gap in r²SCAN with a U was up to 1.5 eV too narrow.", "r²SCAN+U+rVV10 can choose the wrong magnetic order, or give one to a crystal that really has none."], "structure": {"cell": {"a": 5.09, "c": 16.547}, "sites": [["Cs", "4e", 0, 0, 0.3577], ["Fe", "2a", 0, 0, 0], ["Cl", "4c", 0, 0.5, 0], ["Cl", "4e", 0, 0, 0.1478]], "relaxed_in": "r²SCAN+U+rVV10 (U = 2.5 eV on Fe)", "starting_structure": "a calculated one from the Alexandria database"}, "values": {"refractive_index_at_long_wavelengths": 1.72, "electronic_permittivity": 2.97, "refractive_index_at_589_nm": 1.75, "refractive_index_at_589_nm_by_polarisation": {"across c": 1.75, "along c": 1.76}, "birefringence_at_long_wavelengths": 0.01, "birefringence_at_589_nm": 0.011, "abbe_number": 37, "onset_of_direct_absorption_at_1_per_μm_eV": 4.96, "onset_above_band_gap_eV": 0.94, "onset_of_direct_absorption_at_10_per_μm_eV": 5.0, "direct_absorption_at_589_nm_per_μm": 0, "efficiency_of_an_ideal_solar_cell_0.5_μm_thick_by_direct_absorption_percent": 0.0}, "ground_state": {"method": "r²SCAN+U+rVV10", "program": "dft", "energy_above_hull_meV_per_atom": 4, "magnetic_order": "antiferromagnetic"}, "notes_on_the_results": {"notes": ["Every transition is moved up by 0.64 eV, which makes the least direct gap 4.08 eV, as in HSE06. The band gap in HSE06 is 4.02 eV, and without phonons nothing is absorbed between the two.", "The transition across r²SCAN+U+rVV10's least direct gap is forbidden or nearly so: its Kane energy 2|p|²/m is under 0.01 eV. The first transition at that point whose mean Kane energy is 1 eV or more lies 1.21 eV higher.", "Direct absorption that is under 1 per μm, but can still matter in a thick piece, begins at the least direct gap of 4.08 eV.", "Up to 11 eV, the mean ε₂, smoothed by 0.1 eV, has peaks of 1.1 at 5.1 eV, 0.91 at 5.8 eV, 1.5 at 6.8 eV and 3.8 at 9.6 eV.", "The remaining notes are on the crystal's structure and ground state.", "An estimate puts this formula's other structure higher. It rests on a stored DFT result in the DFT code's r²SCAN+U, shifted by a fit to the scale of the DFT code's r²SCAN+U+rVV10. Only the shift depends on a structure that a learned potential relaxed."]}, "run_times": {"this_property": ["HSE06 single point with band energies (14 atoms, 3×3×3 k-mesh, bands at 5 k-points, spin-polarised): 40 s on 16 vCPUs (Intel Xeon).", "r²SCAN+U+rVV10 single point with independent-particle optics (14 atoms, 120 k-points, 60-point k-mesh for the optics, 147 bands, k·p interpolation between the k-points, spin-polarised): 52 s on 16 vCPUs (Intel Xeon).", "r²SCAN+U+rVV10 single point with independent-particle optics (14 atoms, 120 k-points, 1 k-point for the optics, 42 empty bands, spin-polarised): 21 s on 16 vCPUs (Intel Xeon).", "Together these used 30 vCPU-minutes."]}}